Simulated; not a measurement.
{"formula": "C6H3Br3O2", "space_group": "P2_12_12_1", "property": "Bader charges", "method": {"name": "r²SCAN+rVV10, with Bader's analysis of the density", "program": "our DFT code", "known_error": "In our tests on over 100 crystals, our DFT code's and VASP's mean charges of an element differed by 0.01 e in the median, and by about 0.3 e at most, in perchlorates, where our DFT code's match a calculation with all the electrons."}, "notes": ["Sites are numbered by element in the order of the structure's list, and are given only where an element's atoms differ by 0.05 e or more.", "A Bader charge is not an oxidation state: in a salt it's usually smaller, and in an alloy it also counts how the atoms share the space.", "Our own script averages the atoms' charges, and gives any maximum of the density on a bond between two like atoms of a non-metal or metalloid to those atoms.", "The remaining notes are on the crystal's structure and ground state.", "In a crystal of molecules, the gap in r²SCAN+rVV10 was typically 35 to 45% narrower than by G₀W₀ in our tests."], "values": {"mean_charges_e": {"C": 0.2, "H": 0.44, "O": -1.18, "Br": -0.05}, "charges_of_unlike_sites_e": {"C1": -0.06, "C2": -0.08, "C3": 0.68, "C4": 0.06, "C5": 0.64, "C6": -0.05, "H1": 0.62, "H2": 0.6, "H3": 0.1, "Br1": -0.02, "Br2": -0.05, "Br3": -0.07}, "mean_basin_volumes_Å3": {"C": 9.2, "H": 3.6, "O": 16.2, "Br": 32.9}}, "structure": {"cell": {"a": 4.037, "b": 12.765, "c": 15.294}, "sites": [["C", "4a", 0.0254, 0.0974, 0.1464], ["C", "4a", 0.0686, 0.077, 0.9912], ["C", "4a", 0.1132, 0.4837, 0.5064], ["C", "4a", 0.1378, 0.1335, 0.0664], ["C", "4a", 0.1561, 0.5046, 0.3477], ["C", "4a", 0.2233, 0.4496, 0.4246], ["H", "4a", 0.1192, 0.4608, 0.6302], ["H", "4a", 0.1255, 0.595, 0.7757], ["H", "4a", 0.2162, 0.7955, 0.5629], ["O", "4a", 0.1842, 0.4251, 0.5767], ["O", "4a", 0.2424, 0.5289, 0.7687], ["Br", "4a", 0.0431, 0.6781, 0.9164], ["Br", "4a", 0.1241, 0.1728, 0.2496], ["Br", "4a", 0.2404, 0.125, 0.8831]], "relaxed_in": "r²SCAN+rVV10", "starting_structure": "a measured one from the Crystallography Open Database"}, "ground_state": {"method": "r²SCAN+rVV10", "program": "our DFT code", "energy_above_hull_meV_per_atom": 230, "magnetic_order": "none"}, "run_times": {"this_property": ["Our DFT code, r²SCAN+rVV10 single point with Bader charges (56 atoms, 60 k-points): 51 s on 16 vCPUs (Intel Xeon)."]}}